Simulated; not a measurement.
{"material": "A monolayer of Ga₂Se₃, of α-In₂Se₃'s type, at −2% biaxial strain", "series": ["A monolayer of Ga₂Se₃: the biaxial strain changes"], "method": "Plane-wave PAW DFT in VASP, with static nuclei and a dipole correction, for a free-standing layer. It's relaxed in r²SCAN+rVV10 at 600 eV and 9×9 k-points, and everything is relaxed again in each of r²SCAN, PBEsol and LDA. The strain is from each method's own relaxed lattice (positive is tensile), and is held. No larger cell was tried, so an antipolar or other form could lie lower. HSE06 gives single points on the r²SCAN+rVV10 structures, at 350 eV and 9×9 k-points. Levels are generalised Kohn–Sham ones, on the mesh and the lines of symmetry, or for HSE06 on its mesh and at the main method's edges and valleys. Spin–orbit coupling is left out unless it's named, and starts with spin were tried in r²SCAN+rVV10. The layer's type of structure is assumed, and it may never have been made in that form. The polar form is tested by shaking it and relaxing it again without symmetry, in one cell. A reversal is the same in every cell, on the polar form's lattice. Its path is a climbing-image elastic band without symmetry, by way of the lowest of several forms that lie midway between the polarities. Any other of those that lies under that band's top gets a band too, and the lowest top, to within 1%, is the barrier. It's tested for a lower way beside it, by its curvatures or, if it's a midway form, by a shake. HSE06's barrier is only the highest of its energies at the summits and wells of r²SCAN+rVV10's path, and not its own saddle's. Real layers switch by nuclei and moving walls, so the barrier gives no coercive field or Curie temperature. The FFT grids are set by hand, so that compared runs share them, and VASP warns wherever one is under its accurate size.", "definitions": "The cell is hexagonal, with 5 atoms. In the polar form the planes are stacked as AbBcA from the bottom, so that the lower metal is fourfold and the upper one sixfold, and reversal swaps those. The polar shift is the middle anion's height over the metals' mean. A metal counts as sixfold if its second distance to that anion is under 1.38 times its first, unless both metals' are over 1.3 times and they have slid over 0.3 of the lattice constant from the stacking AbCaB. The potential's step is the electrostatic potential in the vacuum above less that below, and so is positive where the dipole points up. An electron's vacuum level is that much higher below than above. The polarisation is the dipole per area, which is ε₀ times the step. The barrier is the top of the path over the polar form, with that form's lattice held.", "known_errors": ["Against measurements, r²SCAN+rVV10's mean absolute error, as a share of their mean, is 0.4% for lattice constants (16 values; 8% in changes between like cases, with 15 of 16 the right way; mark met); 21% for polar displacements in the types of NbOI₂ and CuInP₂S₆ (8 values, mostly too low; 33% in changes between like cases, with 5 of 5 the right way; mark missed); 5% for the metals' pairing in NbOI₂'s type (3 values, mostly too high; 16% in changes between like cases, with 3 of 3 the right way; mark met); and it's right on whether one cell is polar, antipolar or centred for 17 of 17 compounds (mark met). The marks are our own, and were set beforehand. Nearly all those measurements are of bulk crystals, and some at room temperature. They don't include the lattices of SnS, SnSe, GeS or GeSe, on which the methods differ far more.", "Polarisations and barriers weren't checked against measurements. In an early sample of these monolayers, r²SCAN+rVV10's barriers differ from the RPA's by 4.6% (4 cases, mostly above, and 8% at worst). A barrier depends steeply on the lattice. Repeats with other shakes and four times the search found no lower form, and moved the relaxed barriers by up to 0.2 meV a cell in SnS, GeSe and In₂Se₃, and 2.5 meV (0.9%) in CuInP₂S₆.", "In an early sample, Quantum ESPRESSO differs from VASP by 0.1% (2 cases, mostly below, and 0.8% at worst) in the polarisation, and 3.0% (2 cases, and 47% at worst) in the barrier. Each such percentage is the sum of the differences' sizes over the sum of the values'. A later case can differ by more than the sample's worst.", "Band edges and gaps weren't checked against measurements. These methods' gaps, HSE06's included, are usually under a free layer's quasiparticle gap."], "doubts": ["Some of these results are doubtful; see the notes after them."], "verdict": {"r²SCAN+rVV10": "The polar form is a local minimum.", "r²SCAN": "The polar form is a local minimum.", "PBEsol": "The polar form is a local minimum.", "LDA": "The polar form is a local minimum.", "methods_agree_on_whether_it_has_a_stable_polar_form": "yes"}, "form_relaxed_from_a_polar_start": {"r²SCAN+rVV10": {"lattice_A": [3.701], "thickness_A": 6.36, "polar_shift_A": 0.353}, "r²SCAN": {"lattice_A": [3.717], "thickness_A": 6.35, "polar_shift_A": 0.353}, "PBEsol": {"lattice_A": [3.696], "thickness_A": 6.37, "polar_shift_A": 0.368}, "LDA": {"lattice_A": [3.661], "thickness_A": 6.33, "polar_shift_A": 0.366}, "r²SCAN+rVV10_bonds_A": ["Ga: 1 Se at 2.32, 3 Se at 2.43", "Ga: 3 Se at 2.48, 3 Se at 2.68"], "tension_along_x_and_y_N_per_m": {"r²SCAN+rVV10": [-3.07, -3.07], "r²SCAN": [-3.0, -3.0], "PBEsol": [-2.77, -2.77], "LDA": [-2.93, -2.93]}, "polarisation_pC_per_m": {"r²SCAN+rVV10": -11.83, "r²SCAN": -11.68, "PBEsol": -10.77, "LDA": -11.03, "HSE06": -12.24}, "potential's_step_V": {"r²SCAN+rVV10": -1.336, "r²SCAN": -1.32, "PBEsol": -1.217, "LDA": -1.246, "HSE06": -1.382}, "gap_eV": {"r²SCAN+rVV10": 1.376, "r²SCAN": 1.41, "PBEsol": 1.003, "PBEsol with spin–orbit coupling": 0.989, "LDA": 0.939, "HSE06": 1.83}, "valence_and_conduction_edges_against_the_vacuum_above_eV": {"r²SCAN+rVV10": [-6.192, -4.815], "r²SCAN": [-6.203, -4.793], "PBEsol": [-5.835, -4.832], "PBEsol with spin–orbit coupling": [-5.823, -4.834], "LDA": [-5.977, -5.038], "HSE06": [-6.449, -4.619]}, "their_places": {"r²SCAN+rVV10": ["0.28 of the way from Γ to M", "M"], "PBEsol with spin–orbit coupling": ["0.28 of the way from Γ to M", "0.96 of the way from Γ to M"], "HSE06": ["0.28 of the way from Γ to M", "M"]}}, "other_forms'_energies_on_that_lattice_meV_per_cell": {"with sixfold metals and the middle anion centred (AbCaB)": {"r²SCAN+rVV10": 374.23, "r²SCAN": 427.48, "PBEsol": 262.75, "LDA": 238.51, "HSE06": 420.28}, "with both metals fourfold": {"r²SCAN+rVV10": 70.15, "r²SCAN": 54.16, "PBEsol": 101.56}, "polar, but stacked as AbBaC": {"r²SCAN+rVV10": 12.57, "r²SCAN": 11.54, "PBEsol": 16.53, "LDA": 18.69}, "with sixfold metals and the middle anion off-centre": {"PBEsol": 87.14, "LDA": 80.6}}, "reversal_with_the_lattice_held": {"barrier_meV_per_cell": {"r²SCAN+rVV10": 70.53, "r²SCAN": 55.81, "PBEsol": 87.14, "LDA": 80.61, "HSE06": 56.47}, "methods_agree_that_the_top_is_above_the_polar_form": "yes", "route": {"r²SCAN+rVV10": "By the form with both metals fourfold, which is its top to within 0.5 meV.", "r²SCAN": "By the form with both metals fourfold, with a top on each side of that.", "PBEsol": "By the form with sixfold metals and the middle anion off-centre, which is its top to within 0.5 meV.", "LDA": "By the form with sixfold metals and the middle anion off-centre, which is its top to within 0.5 meV."}, "r²SCAN+rVV10_path": {"note": "The second half is the first one's image.", "distance_over_all_atoms_A": [0.0, 0.32, 0.63, 0.95, 1.23, 1.51, 1.9, 2.18], "energy_meV_per_cell": [0.0, 6.2, 21.7, 42.5, 58.3, 67.9, 70.5, 70.1], "polar_shift_A": [0.35, 0.34, 0.31, 0.27, 0.21, 0.15, 0.06, 0.0], "potential's_step_V": [-1.34, -1.3, -1.18, -1.0, -0.78, -0.53, -0.22, 0.0], "bonds_at_the_top_A": ["Ga: 1 Se at 2.32, 1 Se at 2.42, 1 Se at 2.44, 1 Se at 2.46, 1 Se at 3.46", "Ga: 1 Se at 2.34, 1 Se at 2.41, 1 Se at 2.46, 1 Se at 2.47, 1 Se at 3.27, 1 Se at 3.48"], "largest_force_left_at_the_top_eV_per_A": 0.019}}, "r²SCAN+rVV10_structure_relaxed_from_a_polar_start": {"cell_A": [[3.2048, -1.8503, 0.0], [3.2048, 1.8503, 0.0], [0.0, 0.0, 21.0]], "fractional_positions": {"Se": "0.0000 0.0000 0.3485; 0.3333 0.3333 0.5146; 0.0000 0.0000 0.6514", "Ga": "0.3333 0.3333 0.4041; 0.6667 0.6667 0.5914"}}, "notes_on_the_results": {"doubts": ["In PBEsol and LDA the gap closes with no polar shift or at the top, so those energies depend more on the k-mesh."]}, "run_times": ["r²SCAN+rVV10 relaxation in VASP, 5 runs (5 atoms): 228 to 680 s each on 8 vCPUs (AMD EPYC, Intel Xeon).", "r²SCAN+rVV10 single point and bands in VASP (5 atoms): 165 s on 16 vCPUs (Intel Xeon).", "r²SCAN+rVV10 relaxation in VASP, 5 runs (5 atoms): 770 to 1,387 s each on 16 vCPUs (AMD EPYC, Intel Xeon).", "r²SCAN+rVV10 elastic band in VASP, 2 runs (5 atoms): 1,821 to 1,860 s each on 32 vCPUs (AMD EPYC).", "r²SCAN relaxation in VASP, 4 runs (5 atoms): 122 to 256 s each on 8 vCPUs (AMD EPYC).", "r²SCAN single point and bands in VASP (5 atoms): 139 s on 16 vCPUs (Intel Xeon).", "r²SCAN relaxation in VASP, 6 runs (5 atoms): 400 to 1,543 s each on 16 vCPUs (AMD EPYC, Intel Xeon).", "r²SCAN elastic band in VASP, 2 runs (5 atoms): 796 to 1,863 s each on 32 vCPUs (AMD EPYC).", "PBEsol relaxation in VASP, 9 runs (5 atoms): 49 to 503 s each on 8 vCPUs (AMD EPYC, Intel Xeon).", "PBEsol single point and bands in VASP (5 atoms): 117 s on 8 vCPUs (AMD EPYC).", "PBEsol single point and bands with spin–orbit coupling in VASP (5 atoms): 206 s on 16 vCPUs (AMD EPYC).", "PBEsol elastic band in VASP (5 atoms): 641 s on 32 vCPUs (AMD EPYC).", "LDA relaxation in VASP, 9 runs (5 atoms): 65 to 739 s each on 8 vCPUs (AMD EPYC, Intel Xeon).", "LDA single point and bands in VASP (5 atoms): 105 s on 8 vCPUs (AMD EPYC).", "LDA elastic band in VASP (5 atoms): 617 s on 32 vCPUs (AMD EPYC).", "HSE06 single point in VASP, 4 runs (5 atoms): 459 to 898 s each on 32 vCPUs (AMD EPYC).", "r²SCAN+rVV10 single points with spin in VASP (5 atoms): 551 s on 16 vCPUs (Intel Xeon).", "r²SCAN+rVV10 single points with spin in VASP (5 atoms): 573 s on 8 vCPUs (AMD EPYC)."]}